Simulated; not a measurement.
{"formula": "YTaC2", "space_group": "Pnma", "property": "relaxed structure and formation energy", "method": {"name": "r²SCAN", "program": "dft", "known_error": "On alloys and other crystals with few anions or none in our tests, it missed measured formation enthalpies by 0.05 eV per atom and volumes by 1.5% on average. Its competing phases and elements may have used any of our builds. Put on one zero, their energies agreed within 0.13 meV per atom in nine of ten, but about one magnetic run in fifty ended in another state."}, "notes": ["A learned potential took the relaxation's first steps, and DFT finished it. No distortion of lower symmetry was looked for, except any that an order of spins or orbitals brings, so the crystal may be unstable against one.", "The values with spin–orbit coupling rest on a further run, with no atom moved. All the others leave it out.", "The hull is built from a list of measured and predicted phases of these elements, in the same method. Most of those were relaxed by a learned potential and then loosely by DFT, which in a few left the potential's cell as it was.", "In our tests the cohesive energies of 22 transition metals missed by 0.4 eV per atom on average, and a compound carries its elements' errors in proportion.", "The states at the Fermi level are averaged over about 0.1 eV.", "A label such as C1 counts that element's sites, in the structure's order.", "The formation energy is relative to hcp Y (ferromagnetic in r²SCAN, unlike the real metal; the moments lower that metal by about 40 meV per Y atom), bcc Ta and graphite."], "structure": {"cell": {"a": 5.752, "b": 3.5, "c": 11.032}, "sites": [["Y", "4c", 0.0854, 0.25, 0.14], ["Ta", "4c", 0.4045, 0.25, 0.8924], ["C", "4c", 0.1488, 0.25, 0.7523], ["C", "4c", 0.2193, 0.25, 0.4816]], "relaxed_in": "r²SCAN", "before_relaxation": {"source": "a calculated one from the Alexandria database", "space_group": "Pnma", "cell": {"a": 5.752, "b": 3.507, "c": 11.095}, "sites": [["Y", "4c", 0.0849, 0.25, 0.1399], ["Ta", "4c", 0.406, 0.25, 0.8933], ["C", "4c", 0.1498, 0.25, 0.7521], ["C", "4c", 0.2214, 0.25, 0.4833]]}}, "values": {"formation_energy_eV_per_atom": -0.599, "energy_above_hull_meV_per_atom": 33, "cohesive_energy_eV_per_atom": 7.43, "band_gap_eV": 0.0, "states_at_fermi_level_per_eV_per_atom": 0.24, "unenhanced_sommerfeld_coefficient_mJ_per_K2_per_mol_of_atoms": 0.57, "density_g_per_cm3": 8.79, "volume_Å3_per_atom": 13.88, "magnetic_order": "none", "formation_energy_with_spin_orbit_eV_per_atom": -0.597, "band_gap_with_spin_orbit_eV": 0.0, "states_at_fermi_level_with_spin_orbit_per_eV_per_atom": 0.24, "dimensions_of_bonding": 3, "is_polar": false, "nearest_neighbours_Å": {"Ta–C": 2.13, "Y–C": 2.5}, "neighbours": {"Y": "7 C at 2.50 to 2.72 Å, 7 Ta (3 at 3.29, 2 at 3.34 and 2 at 3.44 Å) and 6 Y (2 at 3.50, 2 at 3.68 and 2 at 3.76 Å)", "Ta": "5 C (4 at 2.13 and 1 at 2.28 Å), 4 Ta (2 at 3.15 and 2 at 3.50 Å) and 7 Y (3 at 3.29, 2 at 3.34 and 2 at 3.44 Å) [TaC₅ trigonal bipyramid]", "C1": "2 Ta at 2.13 Å (178° apart) and 4 Y (2 at 2.51 and 2 at 2.63 Å)", "C2": "3 Ta (2 at 2.13 and 1 at 2.28 Å) and 3 Y (1 at 2.50 and 2 at 2.72 Å)"}, "lowest_mixture_of_other_formulas": [{"formula": "Y2Ta3C5", "space_group": "R-3m", "share_of_atoms": 0.769, "formation_energy_eV_per_atom": -0.651, "structure_is_from": "our own calculations"}, {"formula": "Y3C4", "space_group": "P4/mnc", "share_of_atoms": 0.135, "formation_energy_eV_per_atom": -0.475, "structure_is_from": "the Materials Project"}, {"formula": "Y2TaC2", "space_group": "C2/c", "share_of_atoms": 0.096, "formation_energy_eV_per_atom": -0.568, "structure_is_by_analogy": true}], "energy_above_that_mixture_meV_per_atom": 20}, "notes_on_the_results": {"notes": ["Through its 7 C, Y shares faces with 2 Y, edges with 4 Y and 7 Ta, and corners with 4 Y and 3 Ta. Through its 5 C, Ta shares edges with 7 Y and 2 Ta, and corners with 3 Y and 4 Ta (Ta–C–Ta 110 to 178°).", "The crystal lies 33 meV per atom above another structure of this formula, one from Alexandria in space group R-3m. That structure has a formation energy of −0.632 eV per atom and 13.2 Å³ per atom, and is listed with 4 atoms in its primitive cell. On its own mesh of k-points, that structure's gap is zero in r²SCAN.", "No lower state came from starting with parallel spins.", "Its electrons could fill whole bands, but these overlap the next by at least 0.75 eV."]}, "run_times": {"relaxation_and_ground_state": ["The learned potential PET-MAD, first guess at the structure, which DFT may not use (16 atoms): 15 s on 4 vCPUs (AMD EPYC).", "r²SCAN single point, 2 runs (16 atoms): 13 s (48 k-points, spin-polarised) and 13 s (162 k-points, light settings) on 4 vCPUs (Intel Xeon).", "r²SCAN single point, 3 runs (16 atoms): from 8 s (162 k-points, spin-polarised, light settings) to 14 s (420 k-points) on 16 vCPUs (AMD EPYC), summing to 30 s.", "r²SCAN relaxation (16 atoms, 180 k-points, 6 steps): 15 s on 16 vCPUs (AMD EPYC).", "r²SCAN single point with band energies (16 atoms, 216 k-points, bands at 200 k-points): 11 s on 16 vCPUs (AMD EPYC).", "r²SCAN single point with density of states (16 atoms, 135 k-points, 1,080-point k-mesh for the density of states): 7 s on 16 vCPUs (AMD EPYC).", "r²SCAN+SOC single point with density of states (16 atoms, 135 k-points, 1,080-point k-mesh for the density of states): 42 s on 16 vCPUs (AMD EPYC).", "Together these used 31 vCPU-minutes."]}}